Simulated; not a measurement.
{"formula": "Rh2Zn3Ga2", "space_group": "C2/m", "property": "plasma frequency and Fermi velocity", "method": {"name": "r²SCAN", "program": "The DFT code and BoltzTraP2 26.3.1", "known_error": "In our tests on 28 metals, its plasma frequencies missed the measured ones by 13% in the median and were mostly too high, most of all in the magnets Fe and FeSn, at 1.7 and 2.6 times the measured."}, "notes": ["BoltzTraP2 interpolated the bands from 578 irreducible k-points. The sums over the Fermi surface are at 300 K, without spin–orbit coupling. The plasma frequency is Drude's, unscreened. All electrons are taken to have one mean free path λ, which isn't calculated. Correlations that make electrons heavier are left out."], "structure": {"cell": {"a": 8.826, "b": 3.528, "c": 6.204, "beta": 94.36}, "sites": [["Rh", "4i", 0.4174, 0, 0.2812], ["Zn", "2a", 0, 0, 0], ["Zn", "4i", 0.2915, 0, 0.8636], ["Ga", "4i", 0.1339, 0, 0.4251]], "relaxed_in": "r²SCAN", "starting_structure": "a calculated one from the Alexandria database"}, "values": {"plasma_frequency_eV": 4.36, "rms_fermi_velocity_1e5_m_per_s": 6.28, "resistivity_times_mean_free_path_1e-16_ohm_m2": 16.8, "lowest_plasma_frequency_eV": 3.28, "highest_plasma_frequency_eV": 5.15, "resistivity_times_mean_free_path_along_best_axis_1e-16_ohm_m2": 12.2, "resistivity_times_mean_free_path_along_worst_axis_1e-16_ohm_m2": 27.6}, "ground_state": {"method": "r²SCAN", "program": "dft", "energy_above_hull_meV_per_atom": 37, "magnetic_order": "none"}, "notes_on_the_results": {"notes": ["The plasma frequency is 5.15 eV along b, 4.44 at 5° from [10−1] and 3.28 at 25° from [101], with a root mean square of 4.36. On their own k-mesh, these sums have 0.25 states per eV and atom at the Fermi level.", "The resistivity times λ is 12.2 × 10⁻¹⁶ Ω m² along b, 16.5 at 7° from [10−1] and 27.6 at 26° from [101], with a harmonic mean of 16.8."]}, "run_times": {"this_property": ["r²SCAN single point with band energies, 3 runs (7 atoms, 540 k-points): from 9 s (bands at 216 k-points) to 13 s (bands at 578 k-points) on 16 vCPUs (Intel Xeon), summing to 33 s.", "BoltzTraP2, band interpolation and Boltzmann transport, 2 runs (7 atoms, 5 bands): 7 s (578 irreducible k-points) and 8 s (216 irreducible k-points) on 4 vCPUs (Intel Xeon).", "Together these used 9.8 vCPU-minutes."]}}